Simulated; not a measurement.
{"formula": "TiFeRh2", "space_group": "P4/mmm", "property": "magnetic moments under pressure", "method": {"name": "r²SCAN, from cells of slightly less and more volume with the shape and atoms relaxed, at 0 K", "program": "our DFT code", "known_error": "In our tests of r²SCAN on three strongly magnetic metals, the net moment's fall with pressure was within 12% of the measured one in two of them, but three times too small in YFe₂, and in 29 crystals whose d ln m/d ln V was 1 or more, another meta-GGA found no magnetic order in half, and typically differed by a factor of two in the rest."}, "notes": ["The remaining notes are on the crystal's structure and ground state.", "r²SCAN puts the magnetic metals Cr, Fe and Co too low in energy beside many of their compounds, so one that has been made can seem unstable, most of all where that element is among its competing phases.", "r²SCAN can give a metal moments that are too large, or that the real one lacks, and can choose the wrong order."], "caution": "Some of these results are doubtful; see the notes after them.", "values": {"log_moment_slope_with_log_volume": 0.67, "hydrostatic_bulk_modulus_GPa": 206}, "structure": {"cell": {"a": 4.025, "c": 3.4}, "sites": [["Ti", "1a", 0, 0, 0], ["Fe", "1c", 0.5, 0.5, 0], ["Rh", "2e", 0, 0.5, 0.5]], "relaxed_in": "r²SCAN", "starting_structure": "a calculated one from the Alexandria database"}, "ground_state": {"method": "r²SCAN", "program": "our DFT code", "energy_above_hull_meV_per_atom": 46, "magnetic_order": "antiferromagnetic"}, "repeats": [{"of": "a calculation under pressure", "report": ["This is VASP's calculation of the response to pressure, in r²SCAN, after the crystal was relaxed again.", "Under pressure: with 2% less and more volume (steps of 0.02 in ln V), and the shape and atoms relaxed, in the same magnetic order, the pressure changes by +4.29 and −3.91 GPa, which is a bulk modulus of 205 GPa.", "The integral of the spin density's size, which is 0.92 μB per atom, changes by −1.40% when squeezed and by +1.32% when stretched, so d ln m/d ln V is 0.68.", "To allow for noise, this repeat takes a kink 1.5 times as large as a first run would. It may leave a strained cell's shape less fully relaxed."], "run_times": {"this_calculation": ["The learned potential PET-OMat, finite-difference Hessian to precondition DFT's relaxation, 4 runs (8 atoms): 1 to 10 s each on 4 vCPUs (AMD EPYC), summing to 13 s."]}}], "notes_on_the_results": {"notes": ["With 2% less and more volume (steps of 0.02 in ln V), and the shape and atoms relaxed, in the same magnetic order, the pressure changes by +4.32 and −3.94 GPa, which is a bulk modulus of 206 GPa. Each 1% of volume changes a by 0.40% and c by 0.20%.", "The integral of the spin density's size, which is 0.92 μB per atom, changes by −1.37% when squeezed and by +1.30% when stretched, so d ln m/d ln V is 0.67.", "Its elastic constants didn't settle whether the structure is mechanically stable, and these results are for it with its symmetry kept."]}, "run_times": {"this_property": ["Our DFT code, r²SCAN relaxation in a fixed cell, 7 runs (8 atoms, 720 k-points, spin-polarised, 1 step): 9 to 20 s each on 16 vCPUs (Intel Xeon), summing to 1.7 min."]}}